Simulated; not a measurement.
{"formula": "FeRuTe4", "space_group": "P2/m", "property": "effective masses", "method": {"name": "r²SCAN without spin–orbit coupling or phonons, as the bare bands' conductivity masses, averaged over each edge's carriers at 300 K", "program": "The DFT code and BoltzTraP2 26.3.1", "known_error": "We have no test on the edges of a gap that may lie between d levels, whose masses depend strongly on the functional."}, "notes": ["A carrier's mass is the harmonic mean over directions.", "The distance to the next band is the least at one k-point, among the states within 0.1 eV of the edge.", "Spin–orbit coupling on its heavy atoms can change the masses markedly.", "Coordinates of k are in the reciprocal axes of the conventional cell."], "caution": "Some of these results are doubtful; see the notes after them.", "values": {"electron_mass_mₑ": 1.4, "electron_masses_by_direction_mₑ": {"at 6° from [10−1]": 0.79, "along b": 1.8, "at 4° from [101]": 2.6}, "electron_density_of_states_mass_mₑ": 1.8, "effective_density_of_conduction_states_at_300_K_per_cm3": 6e+19, "conduction_bottom_at": "zone-boundary point k = (0, 0.5, 0.5)", "distance_to_the_next_conduction_band_eV": 0.01, "hole_mass_mₑ": 0.49, "hole_masses_by_direction_mₑ": {"along b": 0.35, "at 5° from a": 0.47, "at 5° from the normal to the ab plane": 0.84}, "hole_density_of_states_mass_mₑ": 0.76, "effective_density_of_valence_states_at_300_K_per_cm3": 1.7e+19, "valence_top_at": "near k = (0.33, 0, −0.02)", "distance_to_the_next_valence_band_eV": 0.65}, "structure": {"cell": {"a": 5.299, "b": 3.96, "c": 6.347, "beta": 90.15}, "sites": [["Fe", "1a", 0, 0, 0], ["Ru", "1h", 0.5, 0.5, 0.5], ["Te", "2m", 0.2161, 0, 0.3603], ["Te", "2n", 0.2732, 0.5, 0.8695]], "relaxed_in": "r²SCAN", "starting_structure": "a calculated one from the Open Quantum Materials Database"}, "ground_state": {"method": "r²SCAN", "program": "dft", "energy_above_hull_meV_per_atom": 20, "magnetic_order": "none"}, "notes_on_the_results": {"notes": ["HSE06 puts the conduction bottom at zone-boundary point k = (0, 0, 0.5), so the electrons' masses may differ from these.", "The gap of these bands, 0.43 eV, is well under HSE06's with spin–orbit coupling, 1.01, but HSE06 can overstate the gaps of such compounds, so either may be the nearer.", "The remaining notes are on the crystal's structure and ground state.", "In r²SCAN, a gap as narrow as this crystal's is often half the real one, or less."]}, "run_times": {"this_property": ["r²SCAN single point with band energies, 2 runs (6 atoms, 160 k-points): 12 s (bands at 1 k-point) and 17 s (bands at 117 k-points) on 4 vCPUs (AMD EPYC).", "r²SCAN single point with band energies, 4 runs (6 atoms, 160 k-points): from 8 s to 10 s (both of those: bands at 320 k-points) on 16 vCPUs (AMD EPYC), summing to 36 s.", "BoltzTraP2, band interpolation and Boltzmann transport (6 atoms, 3 bands, 615 irreducible k-points): 8 s on 4 vCPUs (AMD EPYC).", "Together these used 12 vCPU-minutes."]}}